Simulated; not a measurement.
{"title": "F₂ breaking the Ge–Si back bond of (*Si)₂GeF₂, on Si₀.₅Ge₀.₅(100)-(2×1), with one F on each dimer atom (after 1 F₂), at site 3", "sort": "cleavage of a back bond", "process": "chemical etching, by neutral molecules or atoms in a vacuum, with no ions, light or solvent", "equation": "(*Si)₂GeF₂ + F₂(g) → (*Si)GeF₃ + *SiF", "notation": "A star marks an atom that is bound to the rest of the solid, a dot a dangling bond, and (g) one molecule or atom in the gas.", "surface": "Si₀.₅Ge₀.₅(100)-(2×1), with one F on each dimer atom. It was made from the H-ended face, with F in place of each H. The surface had already been through (*Si)₂(*SiF)GeF + F₂(g) → (*Si)₂GeF₂ + *SiF₂. Each earlier step gave the lowest such product that a search found, whatever its barrier.", "molecules": ["F₂, fluorine"], "series": [{"series": "A molecule breaks one of a surface atom's bonds (the proton's relay: none; the surface: Si₀.₅Ge₀.₅(100)-(2×1), with one F on each dimer atom; the site: 3; the bond: to *Si (a back bond); the atom's end groups: F₂; the atom's bonds to the solid: 2; the earlier steps: 1 × F₂)", "what_changes": "the etchant", "here": "F₂"}, {"series": "A molecule breaks one of a surface atom's bonds (the etchant: F₂; the proton's relay: none; the atom's end groups: F₂; the atom's bonds to the solid: 2; the earlier steps: 1 × F₂; the kind of bond: one to the solid)", "what_changes": "the surface and its site, and where an atom has unlike bonds the one that breaks", "here": "Si₀.₅Ge₀.₅(100)-(2×1), with one F on each dimer atom; site 3; (*Si)₂GeF₂; bond to *Si (a back bond)"}, {"series": "A molecule breaks one of a surface atom's bonds (the etchant: F₂; the proton's relay: none; the surface: Si₀.₅Ge₀.₅(100)-(2×1), with one F on each dimer atom; the site: 3; the atom's end groups at first: F; the kind of bond: one to the solid; the earlier steps' gas: F₂)", "what_changes": "the number of earlier steps on that atom, and where an atom has unlike bonds the one that breaks", "here": "1, (*Si)₂GeF₂, bond to *Si (a back bond)"}, {"series": "A molecule breaks one of a surface atom's bonds (the etchant: X₂; the proton's relay: none; the surface: Si₀.₅Ge₀.₅(100)-(2×1), with one X on each dimer atom; the site: atom 50, (*Si)₂GeX₂; the bond: to *Si (a back bond); the atom's end groups: X₂; the atom's bonds to the solid: 2; the earlier steps: 1 × X₂)", "what_changes": "the halogen X", "here": "F"}], "method": {"slab": "The slab was cut from the bulk crystal, with 7 atomic layers and an H-capped back. The lowest 2 layers and their H are held. For this record DFT relaxed all but the 32 held atoms of the slab's 82 (Ge₂₈Si₂₈H₁₆F₁₀), in a periodic cell of 11.07 by 11.07 Å at 90° (1.22 nm²) that is 25 Å high.", "dft": "Plane-wave PAW DFT, with a cutoff of 570 eV (around which the plane waves fade out), a 2×2 mesh of k-points shifted from Γ by 0.5 and 0.5 of a step, Gaussian smearing of 0.01 eV and a dipole correction. Each gas is one molecule in a box, at the same cutoff. Structures were converged on r²SCAN+rVV10's own forces, to 0.03 eV/Å unless a doubt says otherwise, by our optimiser, in which a learned potential only chooses the next point. Each energy is then a single point with a search for lower electronic states, magnetic ones included. The values in HSE06-D3(BJ), rev-vdW-DF2, RPBE and ωB97M-V are such single points on r²SCAN+rVV10's structures, and not those methods' own minima or saddles. RPBE has no dispersion term, so can put a state that dispersion binds, as it does a large adsorbed molecule, far too high.", "search": "Paths were searched with the potential PET-MAD (PET-MAD-S 1.6, learned from r²SCAN without spin), with D3(BJ) added. From 2 choices of reacting atoms it relaxed 80 poses with the bonds half made, tried to climb from 12 of them to saddles, and drove the bonds from 26 other starts, and found 0 paths. A path, or another reaction altogether, may exist. Beside those counts, a second search from 29 new starts, with another learned potential, offered DFT no further path. Paths that begin after some other reaction were refused. That was so for 29 of the first search's tries, so another reaction may come first. Products with no other broken bond were also sought from every side of the bond. A further try sought open lines along which to lead the etchant to the bond, but none looked promising in PET-MAD, so DFT followed none.", "zero_point_terms": "They are harmonic, from the vibrations of 12 atoms at and around the reacting bonds, with all the others held.", "warnings": "The optimiser's points go through the program's interface for dynamics, which can warn of a trajectory's energy whenever the search jumps to an unrelated structure. A real change of electronic state at a given structure shows against its single point, and is then listed as a doubt."}, "known_errors": ["Where 17 saddles from the same search were set against experiments, mostly for small molecules on silicon and metals, r²SCAN+rVV10's energy from the gas was off by 0.38 eV on average (70% of their mean size), and too low in 16. Against seven measured activation energies of eliminations from silanes, halodisilanes and germanes in the gas, r²SCAN+rVV10 with zero-point terms was off by 0.18 eV on average (8%), and missed our mark on the changes between like reactions (0.28 eV off, or about 100% of their mean size). On those molecules ωB97M-V (7%) and CCSD(T) (5%) met our marks. The highest step of one atom's removal didn't predict the measured activation energies of eight whole etches of Si and SiO₂, and missed our mark. Three of those, all by halogens or their atoms, had a stage for which no path to a stable product was found, and the other five were off by 0.8 eV on average (about 80%).", "In a random 44 steps with a whole barrier, a harder search from another seed moved that by a mean 0.04 eV (3%), and lowered no highest saddle by over 0.05 eV, but in two it found only a barrier 0.3 or 0.5 eV (5 or 48%) higher. Of eight with a partial or stray path, it lowered one by 1.05 eV (75% of those barriers' mean). Of 11 with no barrier, it gave a saddle in one. ", "Energies are electronic ones, extrapolated to no smearing, with no zero-point, thermal or entropy terms and no spin–orbit coupling. They hold for this slab and coverage, and the slab's size wasn't varied for this case.", "A surface that earlier steps prepared may not be in its lowest form. "], "doubts": ["In this step both of the molecule's halves form new bonds. A step in which one atom is taken and the rest escapes as a radical wasn't searched, and may be easier.", "The alloy is one random arrangement, with each layer half Ge and every dimer Si–Ge, whereas Ge gathers at a real face."], "reacting_bonds": {"mechanism_searched": "The reacting Ge atom gains F, and the Si atom from which it parts gains F.", "where_the_product's_search_began": "directly", "bonds_to_form": ["Ge50–F83", "Si47–F84"], "bonds_to_break": ["F83–F84", "Ge50–Si47"]}, "outcome": "No path for this step was found, so the barrier is unknown. The search ended thus: “The search with the potential found no path.” The product is the lowest that a separate search with the potential found, relaxed by DFT. That was the first search's, and a lower one was then found.", "values": [{"quantity": "barrier", "definition": "No path was found.", "eV": null}, {"quantity": "reaction energy", "definition": "The energy of the surface after the step less that of the reactants apart. It's negative where the step releases energy.", "eV": {"r²SCAN+rVV10": -6.64, "HSE06-D3(BJ)": -6.28, "rev-vdW-DF2": -6.17, "RPBE": -5.43, "ωB97M-V": -6.73}, "agreement": "The slab's 4 methods with dispersion agree on the sign, and span 0.56 eV, or 8% of r²SCAN+rVV10's value. RPBE, without dispersion, has the same sign as r²SCAN+rVV10.", "zero_point_term_to_add_eV": {"r²SCAN+rVV10": 0.07}}, {"quantity": "reaction energy to the lowest product found", "definition": "The same equation's energy, to the lowest product of a separate search over sites and conformers, which a learned potential proposed and DFT relaxed. No path to that product was calculated. This case's series take this value. Its route or site: directly. In it Si42 is bonded to F84, Si37, Si49 and Si34; Ge50 is bonded to F83, F81, F74 and Si47; F83 is bonded to Ge50; F84 is bonded to Si42.", "eV": {"r²SCAN+rVV10": -6.91, "HSE06-D3(BJ)": -6.6, "rev-vdW-DF2": -6.48, "RPBE": -5.86, "ωB97M-V": -6.98}, "agreement": "The slab's 4 methods with dispersion agree on the sign, and span 0.50 eV, or 7% of r²SCAN+rVV10's value. RPBE, without dispersion, has the same sign as r²SCAN+rVV10."}], "states": {"about": "All of these are r²SCAN+rVV10's, unless a key names another method. An atom's number is its place in the cell, and a bonded neighbour is any atom within about 1.3 times the sum of the covalent radii, which at a saddle can be a mere contact. Energies count from the surface before the step, with any arriving gas far away. Bader's charges are left out where their basins were doubtful, and on a slab with covalent bonds between like atoms, where their signs can mislead. Löwdin's are on another scale, and are too positive by the electrons that their orbitals miss, as their mean shows. A slab's gap and edges are those of the whole thin slab at its k-points, surface states and underside included, so they aren't the material's own. Those points omit Γ, so they can overstate even the slab's gap, and serve only to compare states. Where a molecule has no bound empty level, its LUMO is a state of its box. The dipole is the whole cell's, and is positive where its positive end is on top.", "in_order": [{"state": "the surface before the step", "is": "a minimum", "lengths_Å": {"Ge50–Si47": 2.39}, "bonded_neighbours_Å": {"Si47": "Si55 2.35, Ge38 2.39, Ge50 2.39, Ge39 2.40", "Ge50": "F81 1.72, F74 1.77, Si47 2.39, Si42 2.40"}, "loewdin_charges_e": {"Si47": 0.0, "Ge50": 1.04, "mean of all atoms": 0.04}, "gap_eV": {"r²SCAN+rVV10": 1.4, "HSE06-D3(BJ)": 1.83}, "band_edges_from_the_vacuum_eV": {"r²SCAN+rVV10": {"highest_filled": -7.02, "lowest_empty": -5.62}, "HSE06-D3(BJ)": {"highest_filled": -7.37, "lowest_empty": -5.55}}, "dipole_e_Å": -1.4}, {"state": "the arriving gas", "is": "a molecule of F₂", "lengths_Å": {"F83–F84": 1.4}, "bonded_neighbours_Å": {"F83": "F84 1.40", "F84": "F83 1.40"}, "loewdin_charges_e": {"F83": 0.02, "F84": 0.02, "mean of all atoms": 0.02}, "homo_lumo_gap_eV": {"r²SCAN+rVV10": 4.73, "HSE06-D3(BJ)": 7.19}}, {"state": "the surface after the step", "is": "a minimum", "energy_eV": -6.64, "lengths_Å": {"Ge50–F83": 1.76, "Si47–F84": 1.65, "F83–F84": 2.46, "Ge50–Si47": 3.59}, "bonded_neighbours_Å": {"Si47": "F84 1.65, Si55 2.35, Ge39 2.36, Ge38 2.41", "Ge50": "F74 1.70, F81 1.74, F83 1.76, F84 2.35, Si42 2.39", "F83": "Ge50 1.76", "F84": "Si47 1.65, Ge50 2.35"}, "loewdin_charges_e": {"Si47": 0.64, "Ge50": 1.47, "F83": -0.48, "F84": -0.45, "mean of all atoms": 0.04}, "gap_eV": {"r²SCAN+rVV10": 1.54, "HSE06-D3(BJ)": 1.95}, "band_edges_from_the_vacuum_eV": {"r²SCAN+rVV10": {"highest_filled": -7.13, "lowest_empty": -5.6}, "HSE06-D3(BJ)": {"highest_filled": -7.48, "lowest_empty": -5.53}}, "dipole_e_Å": -1.47, "other_bonds_since_the_reactants": "Ge50–F84 formed"}]}, "structures": {"about": "Positions in Å of the reacting groups and the atoms that hold them, with the vacuum along +z. The minima and saddles are r²SCAN+rVV10's. The slab is periodic in its plane, so two bonded atoms may be printed a cell apart.", "the surface before the step": "Ge38 11.03 8.29 12.43; Ge39 8.34 11.10 12.59; Si42 6.91 6.82 13.83; Si47 9.80 9.71 13.90; Ge50 8.17 8.42 15.10; Si55 11.58 10.64 15.11; F74 6.92 9.63 15.39; F81 8.54 7.99 16.72", "the surface after the step": "Ge38 10.96 8.28 12.51; Ge39 8.37 11.18 12.46; Si42 6.84 6.73 13.86; Si47 9.73 9.86 13.86; Ge50 8.13 7.30 15.79; Si55 11.56 10.64 15.11; F74 7.66 8.32 17.06; F81 8.27 5.75 16.58; F83 9.86 7.54 15.55; F84 8.46 9.41 14.79"}, "run_times": ["r²SCAN+rVV10 relaxation, with the learned potential PET-MAD choosing the steps, 10 runs (80 to 84 atoms): 42 to 174 s each on 16 vCPUs (AMD EPYC, Intel Xeon).", "r²SCAN+rVV10 single point, with a search for lower electronic states, 13 runs (80 to 84 atoms): 64 to 169 s each on 16 vCPUs (AMD EPYC, Intel Xeon).", "search for the lowest product with the learned potential PET-MAD and D3(BJ), 2 runs (82 to 84 atoms): 144 to 257 s each on 16 vCPUs (AMD EPYC).", "r²SCAN+rVV10 relaxation of a molecule in the DFT code, with the learned potential PET-MAD choosing the steps (2 atoms): 16 s on 8 vCPUs (AMD EPYC).", "r²SCAN+rVV10 single point of a molecule in the DFT code, with a search for lower electronic states (2 atoms): 18 s on 8 vCPUs (AMD EPYC).", "relaxations with the learned potential PET-MAD and D3(BJ) (82 atoms): 176 s on 8 vCPUs (Intel Xeon).", "search for the step's paths with the learned potential PET-MAD and D3(BJ), 2 runs (84 atoms): 825 to 3,595 s each on 16 vCPUs (AMD EPYC).", "starts for a second search with the learned potential PET-MAD and D3(BJ), 2 runs (84 atoms): 158 to 290 s each on 8 vCPUs (Intel Xeon).", "searches for saddles and their ends with a learned potential, and not DFT, 2 runs (84 atoms): 107 to 115 s each on one shared H100.", "rev-vdW-DF2 single point of a molecule in the DFT code, with a search for lower electronic states (2 atoms): 8 s on 8 vCPUs (AMD EPYC).", "RPBE single point of a molecule in the DFT code, with a search for lower electronic states (2 atoms): 5 s on 8 vCPUs (AMD EPYC).", "HSE06-D3(BJ) single point of a molecule in the DFT code, with a search for lower electronic states (2 atoms): 14 s on 8 vCPUs (AMD EPYC).", "ωB97M-V single point of a molecule in the DFT code, with a search for lower electronic states (2 atoms): 33 s on 8 vCPUs (AMD EPYC).", "rev-vdW-DF2 single point, with a search for lower electronic states, 3 runs (82 to 84 atoms): 64 to 96 s each on 16 vCPUs (AMD EPYC).", "RPBE single point, with a search for lower electronic states, 3 runs (82 to 84 atoms): 52 to 81 s each on 16 vCPUs (AMD EPYC, Intel Xeon).", "HSE06-D3(BJ) single point, with a search for lower electronic states, 2 runs (82 to 84 atoms): 19 s each on one H200.", "ωB97M-V single point, with a search for lower electronic states, 2 runs (82 to 84 atoms): 52 to 55 s each on one H200.", "r²SCAN+rVV10 force constants by finite differences in the DFT code, 6 runs (82 to 84 atoms): 1,221 to 1,634 s each on 16 vCPUs (AMD EPYC 9755, Intel Xeon 6975P-C).", "r²SCAN+rVV10 force constants by finite differences in the DFT code (2 atoms): 20 s on 8 vCPUs (AMD EPYC).", "r²SCAN+rVV10 search for saddles and their ends in the DFT code, with the learned potential PET-MAD choosing the steps (84 atoms): 1,223 s on 16 vCPUs (AMD EPYC).", "rev-vdW-DF2 single points on 3 structures in the DFT code, with a search for lower electronic states (84 atoms): 351 s on 16 vCPUs (Intel Xeon).", "RPBE single points on 3 structures in the DFT code, with a search for lower electronic states (84 atoms): 640 s on 16 vCPUs (Intel Xeon).", "HSE06-D3(BJ) single points on 3 structures in the DFT code, with a search for lower electronic states (84 atoms): 60 s on one H200.", "search for open lines to the bond with the learned potential PET-MAD and D3(BJ) (84 atoms): 754 s on 16 vCPUs (AMD EPYC).", "search for an intact product with the learned potential PET-MAD and D3(BJ) (84 atoms): 326 s on 16 vCPUs (AMD EPYC).", "HSE06-D3(BJ) single point, with a search for lower electronic states (84 atoms): 721 s on 16 vCPUs (Intel Xeon).", "ωB97M-V single point, with a search for lower electronic states (84 atoms): 2,267 s on 16 vCPUs (AMD EPYC)."]}